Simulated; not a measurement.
{"formula": "C38H32Cl4Si2", "space_group": "P-1", "property": "band gap", "method": {"name": "HSE06, without phonons or spin–orbit coupling, but for the values that name the coupling", "program": "dft", "known_error": "In our tests on crystals of molecules or rare-gas atoms, HSE06's gap was 2 to 4.6 eV narrower than our G₀W₀'s and 3.8 narrower than one measured band gap, though 0.3 above one edge of absorption."}, "notes": ["Coordinates of k are in the reciprocal axes of the conventional cell."], "values": {"band_gap_eV": 4.09, "gap_type": "indirect", "valence_top_at": "zone-boundary point k = (0.5, −0.5, 0.5)", "conduction_bottom_at": "zone-boundary point k = (0, 0.5, −0.5)", "least_direct_gap_eV": 4.18, "least_direct_gap_at": "zone-boundary point k = (0, 0.5, −0.5)", "band_gap_with_spin_orbit_eV": 4.09}, "structure": {"cell": {"a": 7.49, "b": 9.922, "c": 12.606, "alpha": 111.08, "beta": 99.19, "gamma": 102.47}, "sites": [["Si", "2i", 0.118, 0.2587, 0.03], ["C", "2i", 0.0166, 0.0869, 0.7646], ["C", "2i", 0.0234, 0.9667, 0.3624], ["C", "2i", 0.0557, 0.1407, 0.8714], ["C", "2i", 0.0893, 0.2318, 0.3658], ["C", "2i", 0.097, 0.1384, 0.4249], ["C", "2i", 0.105, 0.7549, 0.9203], ["C", "2i", 0.1511, 0.388, 0.4287], ["C", "2i", 0.1667, 0.1986, 0.5473], ["C", "2i", 0.169, 0.902, 0.41], ["C", "2i", 0.1775, 0.0925, 0.6066], ["C", "2i", 0.2172, 0.4508, 0.5505], ["C", "2i", 0.2224, 0.3553, 0.6082], ["C", "2i", 0.2227, 0.7835, 0.3379], ["C", "2i", 0.2294, 0.4542, 0.0438], ["C", "2i", 0.2391, 0.9635, 0.5325], ["C", "2i", 0.2909, 0.198, 0.1123], ["C", "2i", 0.3465, 0.7234, 0.3877], ["C", "2i", 0.3597, 0.8988, 0.5801], ["C", "2i", 0.4146, 0.7799, 0.509], ["H", "2i", 0.034, 0.1817, 0.2711], ["H", "2i", 0.0812, 0.6693, 0.8314], ["H", "2i", 0.1447, 0.462, 0.3835], ["H", "2i", 0.1617, 0.8659, 0.9199], ["H", "2i", 0.1395, 0.4845, -0.0155], ["H", "2i", 0.1673, 0.7391, 0.2434], ["H", "2i", 0.2139, 0.7375, 0.9786], ["H", "2i", 0.2271, 0.0878, 0.1119], ["H", "2i", 0.2612, 0.5722, 0.6009], ["H", "2i", 0.2583, 0.5388, 0.1336], ["H", "2i", 0.2807, 0.1532, 0.6918], ["H", "2i", 0.3447, 0.2792, 0.2044], ["H", "2i", 0.3642, 0.46, 0.0202], ["H", "2i", 0.3907, 0.6318, 0.332], ["H", "2i", 0.4129, 0.1919, 0.0753], ["H", "2i", 0.4897, 0.2666, 0.4511], ["Cl", "2i", 0.2977, 0.4364, 0.7612], ["Cl", "2i", 0.4415, 0.9628, 0.7318]], "relaxed_in": "r²SCAN+rVV10", "starting_structure": "a measured one from the Crystallography Open Database"}, "ground_state": {"method": "r²SCAN+rVV10", "program": "dft", "energy_above_hull_meV_per_atom": 235, "band_gap_eV": 3.37, "magnetic_order": "none"}, "notes_on_the_results": {"notes": ["Spin–orbit coupling doesn't change the gap in r²SCAN on this structure, and so is taken not to change HSE06's."]}, "run_times": {"this_property": ["HSE06 single point with band energies (76 atoms, 12 k-points, bands at 7 k-points): 40 s on 32 vCPUs (AMD EPYC).", "r²SCAN single point, 2 runs (76 atoms): 23 s (60 k-points) and 24 s (12 k-points) on 16 vCPUs.", "r²SCAN single point with band energies, 3 runs (76 atoms, 12 k-points): from 15 s (bands at 15 k-points) to 41 s (bands at 84 k-points) on 16 vCPUs (AMD EPYC), summing to 84 s.", "r²SCAN+SOC single point with band energies (76 atoms, 12 k-points, with a search for the band edges over many further k-points): 25 s on 16 vCPUs (AMD EPYC).", "Together these used 63 vCPU-minutes.", "Of these, the runs added for a study of the band edges with spin–orbit coupling (methods run: r²SCAN, r²SCAN+SOC) used 42 vCPU-minutes.", "A calculation may also rest on runs that weren't added for it."]}}